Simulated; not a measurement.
{"formula": "Tl3Sc2CrS6", "space_group": "C2/m", "property": "magnetic ground state among collinear orders", "method": {"name": "r²SCAN", "program": "our DFT code", "known_error": "On insulators without a U in our tests, it told rightly whether a magnet has a net moment or is an antiferromagnet in 124 of 135, missed measured ordered moments by 0.4 μB on average, and gave an order to 9 of 22 that really have none. Its competing phases and elements may have used any of our builds. Put on one zero, their energies agreed within 0.13 meV per atom in nine of ten, but about one magnetic run in fifty ended in another state."}, "notes": ["The moments are spins alone, and a site's is that within a sphere whose radius is about 0.4 of its atom's shortest bond.", "The values with spin–orbit coupling rest on a further run, with no atom moved and the spins started along c. All the others leave it out.", "The nearest spins form triangles, whose three spins can't all be opposed. So a non-collinear order, which this search leaves out, may be lower."], "caution": "Some of these results are doubtful; see the notes after them.", "structure": {"cell": {"a": 6.457, "b": 11.186, "c": 7.754, "beta": 106.09}, "sites": [["Tl", "2a", 0, 0, 0], ["Tl", "4g", 0, 0.3289, 0], ["Sc", "4h", 0, 0.1667, 0.5], ["Cr", "2d", 0, 0.5, 0.5], ["S", "4i", 0.2438, 0, 0.6876], ["S", "8j", 0.2202, 0.3409, 0.6827]], "relaxed_in": "r²SCAN", "starting_structure": "a calculated one from the Alexandria database"}, "values": {"magnetic_order": "antiferromagnetic", "kind_of_order_is_decided_in_this_method": true, "net_moment_μB_per_formula_unit": 0.0, "site_moments_μB": {"Cr": [2.8, -2.8]}, "with_spin_orbit": {"sizes_of_spin_moments_μB": {"Cr": 2.8}}, "without_it_on_the_same_k_points": {"sizes_of_spin_moments_μB": {"Cr": 2.8}}, "list_of_orders": [{"order": "the ground state's order (spins opposed in 2/3 of the Cr–Cr pairs at 6.46 Å and all at 7.75 Å)", "energy_meV_per_magnetic_atom": -1.6}, {"order": "spins opposed in 2/3 of the Cr–Cr pairs at 6.46 Å and none at 7.75 Å", "energy_meV_per_magnetic_atom": -0.2}, {"order": "parallel spins", "energy_meV_per_magnetic_atom": 0}, {"order": "spins opposed in none of the Cr–Cr pairs at 6.46 Å and all at 7.75 Å", "energy_meV_per_magnetic_atom": 0.9}]}, "ground_state": {"method": "r²SCAN", "program": "our DFT code", "energy_above_hull_meV_per_atom": 28}, "repeats": [{"of": "relaxation and ground state", "report": ["VASP relaxed Tl₃Sc₂CrS₆ again in r²SCAN, from our DFT code's structure but with its own starting spins, with VASP's own PAW files and energies of the elements. Our DFT code's values are in brackets.", "It has space group C2/m, with a = 6.457 Å (6.457 Å), b = 11.186 Å (11.186 Å), c = 7.753 Å (7.754 Å), β = 106.10° (106.09°), and no atom shifted by more than 0.001 Å within the cell.", "Formation energy: −1.326 eV per atom (−1.320).", "Volume: 22.42 Å³ per atom (22.42).", "Gap: 0.61 eV (0.78).", "Net moment: 3.00 μB per formula unit (0.00).", "Largest site moment: 2.80 μB (2.80).", "Magnetism: undecided, since the lowest states are too close to rank with confidence. One has opposed spins and no net moment, and the results here are for another, which is ferromagnetic, with a net moment of 3.00 μB per formula unit (μ₀M = 0.130 T). The moments within atomic spheres, whose radii are about 0.4 of each atom's shortest bond and so grow with it, are Cr 2.80 μB.", "No state is clearly lower than this one, of those found from seven collinear starts. On the structure relaxed from parallel spins, rougher runs with fewer k-points give the states these energies in meV per Cr, by the share of Cr–Cr pairs that are opposed: 2/3 at 6.46 Å and all at 7.75 Å, −3.1; 2/3 at 6.46 Å and none at 7.75 Å, −1.4; none at 6.46 Å and all at 7.75 Å, −0.7; parallel, 0. With each relaxed and with the full k-points, the best other state lies 1.6 meV per Cr lower. That is within these runs' error, and here parallel spins are shown. The gap depends on the order: in r²SCAN and on the same k-points, the other state, with opposed spins and no net moment, has a gap that is 0.19 eV wider. The list leaves out the state without moments, which lies at +2689."], "run_times": {"this_calculation": ["VASP, r²SCAN single point, 7 runs (12 atoms, light settings): from 4.8 min (3×3×3 k-mesh, spin-polarised) to 8.6 min (36 k-points, spin-polarised) on 4 vCPUs (AMD EPYC), summing to 49 min.", "VASP, r²SCAN single point, 6 runs (24 atoms, spin-polarised): from 5.3 min (15 k-points, light settings) to 25 min (45 k-points) on 16 vCPUs, summing to 65 min.", "The learned potential PET-OMat, finite-difference Hessian to precondition DFT's relaxation, 4 runs: from 12 s (12 atoms) to 15 s (24 atoms) on 4 vCPUs, summing to 53 s.", "VASP, r²SCAN relaxation, 2 runs (12 atoms, spin-polarised, 3 steps): 8.7 min (3×3×3 k-mesh) and 16 min (80 k-points) on 16 vCPUs (AMD EPYC).", "VASP, r²SCAN relaxation, 2 runs (24 atoms, spin-polarised, 3 steps): 23 min (40 k-points) and 37 min (45 k-points) on 32 vCPUs (AMD EPYC).", "VASP, r²SCAN single point with band energies (12 atoms, 80 k-points, bands at 196 k-points, spin-polarised): 24 min on 16 vCPUs (AMD EPYC).", "Together these used 66 vCPU-hours."]}}], "notes_on_the_results": {"notes": ["By their coarse meshes of k-points, the list's energies can be several meV off.", "Spins are opposed in 2/3 of the Cr–Cr pairs at 6.46 Å and in all at 7.75 Å. With its spins parallel, the net moment is 3.00 μB per formula unit, which counts the spin outside the spheres too.", "This is the lowest state found from seven collinear starts. The list's distances and energies, per Cr, are from rougher runs with fewer k-points, on the structure relaxed from parallel spins. With the full k-points, and relaxed only where that promised a gain, this state lies 1.6 meV per Cr below parallel spins. Relaxing this order promised next to no gain, so its structure is the one to which the parallel start relaxed. The list leaves out the state without moments, which lies at +2661.", "Without a U, the gap in r²SCAN of a compound with moments on an open d shell can be several times too narrow."]}}